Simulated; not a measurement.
{"formula": "NbVW14", "space_group": "Cmmm", "property": "relaxed structure and formation energy", "method": {"name": "r²SCAN", "program": "dft", "known_error": "On alloys and other crystals with few anions or none in our tests, it missed measured formation enthalpies by 0.05 eV per atom and volumes by 1.5% on average. Its competing phases and elements may have used any of our builds. Put on one zero, their energies agreed within 0.13 meV per atom in nine of ten, but about one magnetic run in fifty ended in another state."}, "notes": ["A learned potential took the relaxation's first steps, and DFT finished it. No distortion of lower symmetry was looked for, except any that an order of spins or orbitals brings, so the crystal may be unstable against one.", "The values with spin–orbit coupling rest on a further run, with no atom moved. All the others leave it out.", "The hull is built from a list of measured and predicted phases of these elements, in the same method. Most of those were relaxed by a learned potential and then loosely by DFT, which in a few left the potential's cell as it was.", "In our tests the cohesive energies of 22 transition metals missed by 0.4 eV per atom on average, and a compound carries its elements' errors in proportion.", "The states at the Fermi level are averaged over about 0.1 eV.", "A label such as W1 counts that element's sites, in the structure's order.", "The formation energy is relative to bcc Nb, bcc V and bcc W.", "Our list of phases has no other structure of this formula, so none was compared."], "structure": {"cell": {"a": 6.326, "b": 8.958, "c": 8.951}, "sites": [["Nb", "2a", 0, 0, 0], ["V", "2b", 0.5, 0, 0], ["W", "2c", 0.5, 0, 0.5], ["W", "2d", 0, 0, 0.5], ["W", "4e", 0.25, 0.25, 0], ["W", "4f", 0.25, 0.25, 0.5], ["W", "8n", 0, 0.2507, 0.2496], ["W", "8o", 0.2522, 0, 0.2505]], "relaxed_in": "r²SCAN", "before_relaxation": {"source": "a calculated one from the Alexandria database", "space_group": "Cmmm", "cell": {"a": 6.375, "b": 8.991, "c": 9.01}, "sites": [["Nb", "2a", 0, 0, 0], ["V", "2b", 0.5, 0, 0], ["W", "2c", 0.5, 0, 0.5], ["W", "2d", 0, 0, 0.5], ["W", "4e", 0.25, 0.25, 0], ["W", "4f", 0.25, 0.25, 0.5], ["W", "8n", 0, 0.2507, 0.2494], ["W", "8o", 0.2522, 0, 0.2503]]}}, "values": {"formation_energy_eV_per_atom": -0.037, "energy_above_hull_meV_per_atom": 10, "cohesive_energy_eV_per_atom": 7.7, "band_gap_eV": 0.0, "states_at_fermi_level_per_eV_per_atom": 0.37, "unenhanced_sommerfeld_coefficient_mJ_per_K2_per_mol_of_atoms": 0.87, "density_g_per_cm3": 17.79, "volume_Å3_per_atom": 15.85, "magnetic_order": "none", "formation_energy_with_spin_orbit_eV_per_atom": -0.034, "band_gap_with_spin_orbit_eV": 0.0, "states_at_fermi_level_with_spin_orbit_per_eV_per_atom": 0.34, "dimensions_of_bonding": 3, "is_polar": false, "nearest_neighbours_Å": {"W–W": 2.73, "Nb–W": 2.74, "V–W": 2.74}, "neighbours": {"Nb": "12 W (4 at 2.74, 4 at 2.75 and 4 at 3.17 Å) and 2 V at 3.16 Å", "V": "12 W (8 at 2.74 and 4 at 3.16 Å) and 2 Nb at 3.16 Å", "W1, W2 and W4": "14 W (8 at 2.73 to 2.74 and 6 at 3.16 to 3.17 Å)", "W3": "10 W (4 at 2.74, 2 at 3.16 and 4 at 3.17 Å), 2 Nb at 2.74 Å and 2 V at 2.74 Å", "W5": "12 W (8 at 2.73 to 2.75 and 4 at 3.16 to 3.17 Å), 1 V at 3.16 Å and 1 Nb at 3.17 Å", "W6": "12 W (6 at 2.73 to 2.75 and 6 at 3.14 to 3.19 Å), 1 V at 2.74 Å and 1 Nb at 2.75 Å"}, "lowest_mixture_of_other_formulas": [{"formula": "VW7", "space_group": "P4/mmm", "share_of_atoms": 0.5, "formation_energy_eV_per_atom": -0.056, "structure_is_from": "OQMD"}, {"formula": "NbW5", "space_group": "Cmmm", "share_of_atoms": 0.375, "formation_energy_eV_per_atom": -0.05, "structure_is_from": "Alexandria"}, {"formula": "W", "share_of_atoms": 0.125}], "energy_above_that_mixture_meV_per_atom": 10}, "notes_on_the_results": {"notes": ["The relaxed crystal is itself among the listed phases, one from Alexandria.", "No lower state came from starting with parallel or opposed spins."]}, "run_times": {"relaxation_and_ground_state": ["The learned potential PET-OMat, first guess at the structure, which DFT may not use (16 atoms): 10 s on 4 vCPUs (Intel Xeon).", "r²SCAN single point, 3 runs (16 atoms): from 10 s (144 k-points, light settings) to 13 s (48 k-points, spin-polarised) on 4 vCPUs (AMD EPYC), summing to 33 s.", "r²SCAN single point, 8 runs: from 8 s (16 atoms, 144 k-points, spin-polarised, light settings) to 41 s (16 atoms, 864 k-points) on 16 vCPUs, summing to 3.1 min.", "r²SCAN relaxation, 2 runs (16 atoms): 18 s (144 k-points, 5 steps) and 31 s (864 k-points, 4 steps) on 16 vCPUs.", "r²SCAN single point with band energies (16 atoms, 245 k-points, bands at 154 k-points): 23 s on 16 vCPUs (Intel Xeon).", "r²SCAN single point with density of states (16 atoms, 108 k-points, 864-point k-mesh for the density of states): 17 s on 16 vCPUs (AMD EPYC).", "r²SCAN+SOC single point with density of states (16 atoms, 108 k-points, 864-point k-mesh for the density of states): 52 s on 16 vCPUs (Intel Xeon).", "Together these used 90 vCPU-minutes."]}}